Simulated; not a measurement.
{"film": "amorphous In–Ga–Zn oxide (In:Ga:Zn = 5:1:3)", "defect": "one added H", "method": "Plane-wave PAW DFT in VASP 6.6.1, with the potentials In_d, Ga_d_GW, Zn, O and H, at 450 eV, in a periodic amorphous cell of about 72 metal atoms, made self-consistent at the one k-point (¼, ¼, ¼). Each run begins with a rough one in PBEsol, which in a charged cell gives a BRMIX warning, as it starts from neutral atoms. Every run is a single point at a structure that r²SCAN relaxed in our DFT code, in a cell that a learned potential had quenched. A defect's structure is a minimum from a search about one site. It needn't be the lowest there, nor its charge the stable one. The cell has one defect for about 100 O, and a uniform background cancels any charge. Its O are matched to the perfect film's by the least movement, which also names any vacant site, and a distance from the defect is from the nearest of that site and its H. r²SCAN and LAK are meta-GGAs, and HSE06 is a screened hybrid. A shift is a core electron's binding energy, as XPS sees it, less its element's mean in the perfect cell. An initial-state shift has no hole, and is that of the depth of r²SCAN's 1s level, for the metals too. A shift with the hole comes from the cost in total energy of taking an electron from one atom's O 1s, In 3d, Ga 2p or Zn 2p shell and out of the cell, while the valence electrons relax, without spin, and the atoms and the other core electrons are held. That cost less the 1s level's depth is set against its mean over eight O, or two atoms of that metal, drawn at random from the perfect cell, and the difference is added to the initial-state shift. A defect's cell is aligned with the perfect one on the levels of the half of the atoms that lie furthest from the defect. The atoms described are any hydroxyl's O, the nearest metal to any H on metal and, where electrons are trapped, the nearby metal or pair of metals whose spheres gain most s electrons in r²SCAN. Beside an H, those must also match the metals that hold the electrons in our DFT code. If that leaves no O or no metal, the most changed one is added, which is that within 4 Å whose 1s level the defect moves most, up or down. In, Ga and Zn count as bonded to O within 2.65, 2.35 and 2.5 Å, and to H within 2.45, 2.2 and 2.25, and H to O within 1.3.", "film's_making": "The film is modelled by 6 cubic, periodic and stoichiometric cells of 168 atoms, with no surface and no hydrogen of their own. A learned potential cooled each from a melt, at 10 K/ps from 1,900 to 700 K, at no pressure. 2 more of this film's cells were dropped for beginning to crystallise. r²SCAN relaxed the cells to zero pressure, though a cube keeps a shear stress of about 1 GPa, and aged them: it put a vacancy (neutral, and +2) or a proton at each O, or a hydride beside each metal atom, relaxed, undid that and relaxed again, and kept any form that was over 0.04 eV lower with no O–O or metal–metal bond. A wider search can still find lower ones. A sputtered or ALD film isn't made so, and its structure may differ.", "known_errors": "An initial-state shift can have the wrong sign beside a defect: in our first 450 or so defects, r²SCAN's hole added 0.4 to 1.0 eV at a hydroxyl, and took 0.3 to 1.0 eV from a metal with trapped electrons, 0.2 ± 0.1 from a hydride's metal and 0.1 ± 0.2 from an O beside a vacancy. Beside a charged defect that was alone, with no free carriers, the shifts would be roughly 0.2 eV higher for each positive charge and lower for each negative one, which can be 100% of them, and that isn't added. The few drawn atoms leave the zero of the shifts with a hole unsure by about 0.04 eV, or 8% of a shift of 0.5 eV. In five defects' cells, a cutoff of 600 eV or four k-points moved r²SCAN's shifts by at most 0.01 eV, or 2% of their mean size. Between gases, such shifts were within about 5% of those of PySCF with all electrons, though each metal had only two or three gases. No larger cell was tried, and no second code has repeated a film.", "lab_check": "Against hydroxyls' measured O 1s shifts in eight crystalline hydroxides and oxyhydroxides, r²SCAN's were 14% (0.16 eV) off on average, mostly too small, which passes our bar of 25%. LAK's and HSE06's were 12% off. In amorphous InGaZnO₄, ZnGa₂O₄ and ZnAl₂O₄, seven separations of O 1s from a metal's line, less the same in that metal's own oxide, were 92% (0.23 eV) off in r²SCAN, which misses that bar, though the sources themselves scatter by 0.1 to 0.3 eV. The shifts of metal–metal bonds in GaSe and InSe had the right sign and were 33% too small, but are too few for a test. No shift at a vacancy or a hydride was checked.", "series": "XPS shifts: added H atoms in amorphous In–Ga–Zn oxide (In:Ga:Zn = 5:1:3)", "cell": {"name": "cell 2, site 94", "atoms_with_no_defect": "In40 Ga8 Zn24 O96", "side_Å": 12.97, "film's_density_g/cm³": 6.31}, "charge": "−1", "hydrogen_is": "H on metal", "atoms_within_4_Å_of_the_defect_or_described_below,_by_their_numbers_in_this_cell,_xyz_in_Å": "H 168: 0.00 0.00 0.00; Zn 71: 1.05 1.35 -0.10; In 9: -1.73 -0.10 -0.80; O 76: -1.90 1.21 1.26; O 165: -0.40 0.52 -2.55; O 82: 1.75 1.11 1.68; In 36: 1.15 -0.66 2.57; O 123: 2.57 0.84 -1.21; O 81: 2.04 -1.96 1.16; O 94: -0.89 -2.50 -1.59; Zn 54: -1.95 -0.42 2.41; O 77: -2.72 -1.54 0.37; O 90: -0.69 -1.95 2.40; O 105: 0.47 3.04 -0.96; In 29: 3.25 -1.13 -0.35; Zn 56: -0.84 2.19 2.66; O 152: -0.48 0.47 3.49; O 119: -2.84 1.68 -1.40; In 35: -1.18 2.55 -2.26; Zn 62: -1.57 -3.06 1.11; In 38: 1.82 0.15 -3.18; O 114: 2.42 -1.66 -2.20; In 6: -1.08 -1.38 -3.50; O 166: -2.98 -1.16 -2.35", "about_this_form": ["This form came from a search for H on metal, which usually isn't the lowest at this charge: in r²SCAN a hydroxyl beside a metal–metal bond is often lower.", "The film doesn't go back once this defect is undone, so its changes include a lasting rearrangement."], "atoms": [{"line": "O 1s of atom 152", "is": "the most changed O within 4 Å", "neighbours_(and_how_many_O_each_metal_has)": "Ga at 1.83 Å (4 O), Zn at 1.95 Å (4 O), Zn at 2.03 Å (5 O), In at 2.19 Å (5 O)", "from_the_defect_Å": 3.55, "in_the_perfect_film": "Ga at 1.80 Å (4 O), Zn at 1.96 Å (5 O), Zn at 2.02 Å (5 O), In at 2.22 Å (6 O)", "moved_from_there_Å": 0.16, "initial-state_shift_in_r²SCAN_eV": 0.17, "of_which_the_change_from_the_perfect_film_eV": 0.39, "shift_with_the_hole_eV": {"r²SCAN": 0.43, "LAK": 0.41, "HSE06": 0.43}}, {"line": "Zn 2p of atom 71", "is": "the nearest metal to an H on metal", "neighbours": "O at 1.92, 1.95 and 1.99 Å; H at 1.71 Å; nearest metal In at 3.21 Å", "from_the_defect_Å": 1.71, "in_the_perfect_film": "O at 1.87, 1.95, 2.00 and 2.08 Å; nearest metal In at 3.01 Å", "moved_from_there_Å": 0.45, "initial-state_shift_in_r²SCAN_eV": 0.32, "of_which_the_change_from_the_perfect_film_eV": 0.5, "shift_with_the_hole_eV": {"r²SCAN": -0.1, "LAK": -0.16, "HSE06": -0.1}}], "other_atoms_within_4_Å": {"columns": "the atom (and its neighbours), its distance from the defect in Å, its initial-state shift in r²SCAN, and the change in that from the perfect film, in eV", "rows": ["In 9 (5 O and 1 H, was 5 O) 1.90 0.31 0.63", "O 76 (InZn3) 2.58 -0.16 -0.06", "O 165 (In4, was In3Zn) 2.63 -0.10 -0.29", "O 82 (In2Zn, was InZn2) 2.67 -0.26 0.09", "In 36 (5 O, was 6 O) 2.89 0.04 0.40", "O 123 (In3Zn) 2.96 -0.04 0.09", "O 81 (In3) 3.06 -0.07 0.09", "O 94 (In3, was In3Zn) 3.09 -0.47 -0.25", "Zn 54 (5 O) 3.13 -0.22 0.34", "O 77 (In2Zn3) 3.15 -0.01 0.22", "O 90 (In2Zn2) 3.17 -0.05 0.26", "O 105 (In3Zn) 3.23 0.62 0.28", "In 29 (5 O) 3.46 -0.23 0.15", "Zn 56 (4 O, was 5 O) 3.55 0.44 0.41", "O 119 (In3Zn, was In3) 3.58 -0.11 0.14", "In 35 (5 O) 3.61 0.31 0.12", "Zn 62 (4 O, was 5 O) 3.61 0.18 0.39", "In 38 (6 O) 3.67 -0.09 0.12", "O 114 (In3) 3.67 -0.86 -0.01", "In 6 (6 O) 3.92 -0.18 -0.44", "O 166 (In3Zn) 3.97 -0.36 -0.30"]}, "initial-state_shifts_in_r²SCAN_of_the_cell's_96_O": {"mean_change_from_the_perfect_film_of_the_13_within_4_Å_eV": 0.05, "greatest_eV": {"here": 1.04, "at_the_same_sites_in_the_perfect_film": 1.08}, "number_over_+0.8_eV": {"here": 2, "at_the_same_sites_in_the_perfect_film": 2}}, "rough_addition_to_the_shifts_beside_the_defect_if_it_were_alone,_with_no_background_or_free_carriers,_as_a_point_charge_in_the_film's_calculated_static_permittivity_eV": -0.18, "mean_seconds_for_one_hole_on_16_vCPUs,_with_the_last_two_starting_from_r²SCAN's_orbitals": {"the start in PBEsol": 230, "r²SCAN": 385, "LAK": 462, "HSE06": 2296}, "run_times": ["r²SCAN ground state, with core levels and field gradients, in VASP, 2 runs (168 to 169 atoms): 593 to 842 s each on 16 vCPUs (Intel Xeon).", "single points with a core hole in r²SCAN, then LAK, then HSE06, in VASP, 2 runs (169 atoms): 3,044 to 3,707 s each on 16 vCPUs (AMD EPYC).", "LAK ground state, with core levels and field gradients, in VASP (169 atoms): 690 s on 16 vCPUs (Intel Xeon).", "HSE06 ground state, with core levels and field gradients, in VASP (169 atoms): 3,166 s on 16 vCPUs (Intel Xeon)."]}